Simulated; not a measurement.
{"formula": "FeSiO3", "space_group": "Pbca", "property": "orbital make-up of the electronic states", "method": {"name": "r²SCAN+U (U = 2.5 eV on Fe), with Löwdin's projections of the states", "program": "our DFT code", "known_error": "In our tests on eleven compounds of Cr to Ni, VASP's U, which acts on other orbitals than our DFT code's, gave the d states 1 to 9 points more of the valence edge, in one made the lowest empty state another band's, and moved the d states' centre up by up to 0.4 eV and the anion's p down by up to 0.6 in the five where those were compared, while another choice of orbitals often changes a share by 10 to 60% of itself."}, "notes": ["Our DFT code projects the states on free atoms' orbitals, made orthogonal by Löwdin's method, and our own script averages over energy, so counts and shares are approximate.", "A shell's centre is the mean energy of the middle 80% of its filled states, over all its element's atoms, and its marks are the means around their 10% and 90% points. Its count includes its share of the bonds, so a formally empty shell has one too.", "What a shell has below the lowest energy that is counted, as in the 2s bands of N, O and F, is left out, so its count can be short.", "Energies are from the valence-band top, and states are counted down to −12 eV. A shell may have gaps between its marks, so its centre is a mean and needn't be a level. Weight in a distant band can pull a mark far out, and the centre too.", "The U lowers the filled states of the shell that it acts on and raises the empty ones, so these figures depend on its size.", "The shares of the highest filled and the lowest empty state are means over any states that are degenerate with them. Those within 0.3 eV can differ, since a flatter band nearby can outweigh that state.", "The remaining notes are on the crystal's structure and ground state.", "The measured crystal that matches it was made under high pressure, and may be only metastable at normal pressure.", "In our tests on oxides, the gap in r²SCAN with a U missed measured ones by 0.5 eV on average, and was about as often too wide as too narrow.", "r²SCAN+U can choose the wrong magnetic order, or give one to a crystal that really has none."], "caution": "Some of these results are doubtful; see the notes after them.", "structure": {"cell": {"a": 5.258, "b": 18.475, "c": 9.092}, "sites": [["Fe", "8c", 0.1261, 0.1246, 0.1551], ["Fe", "8c", 0.1297, 0.1226, 0.5126], ["Si", "8c", 0.049, 0.7265, 0.6609], ["Si", "8c", 0.2151, 0.0262, 0.8337], ["O", "8c", 0.0381, 0.6863, 0.1587], ["O", "8c", 0.0562, 0.6863, 0.504], ["O", "8c", 0.0803, 0.552, 0.7039], ["O", "8c", 0.183, 0.1969, 0.7349], ["O", "8c", 0.1918, 0.5662, 0.9807], ["O", "8c", 0.2174, 0.5617, 0.3348]], "relaxed_in": "r²SCAN+U (U = 2.5 eV on Fe)", "starting_structure": "a measured one from the Crystallography Open Database"}, "values": {"filled_shells": {"Fe 3d": {"electrons_per_atom": 6.2, "centre_eV": -3.53, "lower_mark_eV": -6.4, "upper_mark_eV": -0.6}, "Si 3p": {"electrons_per_atom": 0.9, "centre_eV": -6.74, "lower_mark_eV": -9.0, "upper_mark_eV": -3.8}, "O 2p": {"electrons_per_atom": 5.2, "centre_eV": -5.02, "lower_mark_eV": -8.2, "upper_mark_eV": -2.6}}, "shares_within_0.3_eV_of_the_valence_band_top_percent": {"Fe 3d": 93, "O 2p": 6, "the rest": 1}, "shares_within_0.3_eV_of_the_conduction_band_bottom_percent": {"Fe 3d": 48, "O 2p": 4, "Si 3p": 1, "the rest": 46}, "shares_of_the_highest_filled_state_percent": {"Fe 3d": 93, "O 2p": 5, "the rest": 1}, "shares_of_the_lowest_empty_state_percent": {"Fe 3d": 17, "O 2p": 2, "the rest": 81}}, "ground_state": {"method": "r²SCAN+U", "program": "our DFT code", "energy_above_hull_meV_per_atom": 0, "magnetic_order": "antiferromagnetic"}, "notes_on_the_results": {"notes": ["The rest of the states lies in shells that aren't named, such as most elements' outer s, or in no orbital, as between the atoms. At the conduction-band bottom it is so large that the named shells are a poor description. Most metals' empty p shells aren't projected on, so their neighbours' counts and shares take in part of that weight.", "The remaining notes are on the crystal's structure and ground state.", "The electrons with a U may settle in several states, and this is the lowest that a search found in this cell."]}, "run_times": {"this_property": ["Our DFT code, r²SCAN+U single point with density of states (80 atoms, 45 k-points, 198-point k-mesh for the density of states, spin-polarised): 37 min on 16 vCPUs (Intel Xeon)."]}}